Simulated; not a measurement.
{"formula": "GeTe", "space_group": "R3m", "property": "point defect", "of": {"defect": "Li on Ge's site"}, "method": {"name": "HSE06 supercell at one k-point, with the atoms relaxed from where r²SCAN+rVV10 left them after a search in PBEsol, and corrected for its size, with r²SCAN+rVV10's changes of energy in a larger supercell of 100 atoms", "program": "VASP 6.6.1, with our DFT code for the band gap and the permittivities, and pydefect 0.10.1 for the correction", "known_error": "Only two deep acceptors' levels were checked, which were 0.06 and 0.13 eV deeper than measured; those tests had no larger supercell and no relaxation in the hybrid."}, "notes": ["Charges from +1 to −1 were calculated, in a supercell of 50 atoms whose images lie 10.8 Å apart. There, at one mean-value k-point, away from Γ, VASP relaxed 15 defect structures with PBEsol, and then, with r²SCAN+rVV10, the best at each charge that the defect held. A relaxation stops, often at its first step in the second functional, once it is predicted to gain under 4 meV more in the first or 8 meV in the second, and that gain is counted. One that runs out of steps may have up to 50 meV left. The size correction (after Kumagai and Oba) uses a static permittivity of 39 to 104 by axis.", "Only the nearest neighbours are listed, so longer bonds may be left out.", "A shallow level's depth isn't the hybrid's own, since the model takes its mass and permittivity from the study in r²SCAN.", "The remaining notes are on the crystal's structure and ground state.", "A real form can lie above another if it is made at high pressure or temperature. DFT can also misrank two forms, as r²SCAN puts rutile above anatase, and hcp Co above bcc.", "Without spin–orbit coupling, a narrow gap in r²SCAN+rVV10 of a compound of Sb, Te, Hg or Tl can be too wide as well as too narrow."], "caution": "Some of these results are doubtful; see the notes after them.", "values": {"host_band_gap_eV": 0.73, "stable_charges": [0, -1], "transition_levels": [{"charges": "0/-1", "above_valence_band_eV": 0.0, "below_conduction_band_eV": 0.73, "kind": "shallow acceptor"}]}, "structure": {"cell": {"a": 4.172, "c": 10.81}, "sites": [["Ge", "3a", 0, 0, 0], ["Te", "3a", 0, 0, 0.4677]], "relaxed_in": "r²SCAN+rVV10", "starting_structure": "a calculated one from the Materials Project"}, "ground_state": {"method": "r²SCAN+rVV10", "program": "our DFT code", "energy_above_hull_meV_per_atom": 24, "magnetic_order": "none"}, "notes_on_the_results": {"notes": ["VASP then relaxed the perfect cell and two of the defect's structures in HSE06, on the same lattice but without dispersion forces. The perfect cell's atoms moved by up to 0.01 Å, which gained 0.02 eV, and the defect's structures were given the same moves beforehand. The valence-band top is the perfect cell's highest level, moved by r²SCAN's step from its k-point to the true top, and the gap of 0.7 eV is HSE06's by our DFT code. These values leave out spin–orbit coupling, which narrows the ground state's gap by 0.08 eV.", "With r²SCAN+rVV10, VASP also relaxed the states that are stable or nearly so in a larger supercell, of 100 atoms whose images lie 14.0 Å apart, and corrected them likewise. That changed their energies by −0.09 eV at −1. HSE06 wasn't run in that cell, and its energies at those charges are given the same changes.", "As the Fermi level rises through the gap, the defect's charge goes from 0 to −1. (0/−1) is shallow: no deeper state of its hole was found, and a hydrogen-like model with a calculated band mass of 0.18 free-electron masses binds it by under 0.01 eV. No positive state was found to be stable in the gap.", "Counting from the valence-band top, the study from r²SCAN+rVV10's energies, in the same gap, has (0/−1) shallow, under 0.01 eV from the valence-band top by a hydrogen-like model.", "At a charge of −1, it has 6 Te at 2.84 to 3.23 Å, where Ge had 6 Te at 2.80 to 3.24 Å.", "In HSE06 some of the charge is in a band at a charge of 0, so that state is left out.", "The defect's own relaxation in HSE06 gained 0.01 eV at −1.", "These further numbers aren't settled. A state at a charge of 0 isn't counted, since some of the charge is in a band. If it is counted, then by HSE06's own states, at 0 and −1, (0/−1) lies 0.34 eV inside the valence band. The energy of so spread a hole depends on the cell. At its one k-point, the perfect crystal's highest filled level lies 0.41 eV below the valence-band top, and the hole gains up to 0.10 eV by exchange with itself.", "The remaining notes are on the crystal's structure and ground state.", "The crystal lies 24 meV per atom above another structure of this formula, one from Alexandria in space group R-3m, whose strongest bonds, judged by their lengths, form layers."]}, "run_times": {"this_property": ["Our DFT code, r²SCAN single point, 2 runs (2 atoms): 4 s (9×9×9 k-mesh) and 7 s (196 k-points) on 4 vCPUs (Intel Xeon).", "Our DFT code, r²SCAN single point with band energies, 4 runs (2 atoms): from 4 s (432 k-points, bands at 45 k-points) to 12 s (432 k-points, bands at 249 k-points) on 4 vCPUs, summing to 24 s.", "Our DFT code, HSE06 single point with band energies (2 atoms, 7×7×7 k-mesh, bands at 8 k-points): 24 s on 16 vCPUs (AMD EPYC).", "Our DFT code, r²SCAN DFPT Γ-point phonons, permittivity and Born charges with their ground state (2 atoms, 9×9×9 k-mesh, 18×18×18 k-mesh for the density and further k-points of its own for the field's response): 2.0 min on 4 vCPUs (AMD EPYC).", "pydefect, finite-size charge corrections, 16 runs: 2 to 3 s each on 4 vCPUs, summing to 34 s.", "Its runs, timed or not, include those on the perfect crystal, and the semilocal search for the defect's structures."]}}